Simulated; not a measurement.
{"step": "Ru(C2H5)Cp(CO)2* → Ru(CH3CH)Cp(CO)2* + H*", "covered_by": "H*, 20 in the cell, or 11.8 a nm²", "abbreviations": {"Cp": "cyclopentadienyl, C5H5"}, "face": "Ru(10-15)", "about": "Part of a network of reactions for the thermal atomic layer deposition of Ru on itself. The slab was cut from the crystal at rev-vdW-DF2's lattice (a = 2.711, c = 4.276 Å), and is 7.2 Å thick, with its lowest 50% of atoms held. It has narrow (0001) terraces, between steps of both close-packed sorts. In rev-vdW-DF2's tests of this slab with Cl, CO and an adatom, a finer k-mesh than the energies' moved an energy of adsorption by up to 0.01 eV (0.6%), a wider cell (where the site was the same) by 0.01 eV (0.6%), and more held layers by 0.13 eV (7.0%), where the percentages are of those energies' mean size.", "method": "Plane-wave PAW DFT in our DFT code. rev-vdW-DF2 made the structures and vibrations, from starts that learned potentials proposed, and r²SCAN+rVV10, optB88-vdW and RPBE are single points on those structures. optB88-vdW is close kin to rev-vdW-DF2, so their agreement shows little. RPBE has no dispersion, so it binds large fragments too weakly, to the slab and to each other. A star marks what is adsorbed. Energies are electronic, with no zero-point energy unless they say so. PET-MAD ran with D3 dispersion. The slab is Ru100, with its lowest 50 atoms held, in a cell of 1.69 nm² by 25 Å, with a dipole correction. Its k-mesh is 2×2 shifted for structures and 2×2 shifted for energies, which are extrapolated from a Gaussian smearing of 0.2 eV. Each energy had a search for lower electronic states. rev-vdW-DF2's also tested for a magnet, and the other methods have spin only where it found one. In a bond or a structure the slab's atoms are marked (s) and the layer's (l), and z is from the slab's highest atom under the layer alone. Atoms count as bonded within 1.22 times the sum of their covalent radii plus 0.1 Å, and hollows of different stacking aren't told apart. Wavenumbers are with the slab held still, so by the reduced mass the stretch of a bond to one of its atoms is too low, by up to about half where that atom is much the lighter. The layer is held still too, so the stretch of a heavy atom's bond to one of its light atoms can be several times too low. The layer's copies are spectators, and whatever the equation names is added to them. Every structure has that same count, which stay whole on the slab but are arranged anew, and its energy is taken against the layer alone, as its own search arranged it, which needn't be the lowest way. What is added can squeeze the spectators into the rest of a small cell, which can cost more than on a wide face at this coverage. Only a metal atom that is added, bare or in a complex, may bond to spectators, and not if one of its ligands is their like. Any other bond to one counts as another species, and so as another step. Whether such a layer would form, or last at a process's temperature, isn't tested here. Each reactant and product is at its lowest found, in a cell of its own with the whole layer. But Ru(C2H5)Cp(CO)2* was sought by landing the free molecule, so a lower form may lie behind a barrier. A path may pass through such a form, and the values still count from the given one.", "the_layer_alone_in_rev-vdW-DF2": {"copies_by_their_bonds": {"H to 3 Ru": 10, "H to 2 Ru": 10}}, "search": "The learned potential PET-MAD began 18 scans and 40 guesses with the bonds half made, tried tops in 80 further arrangements of the spectators, and refined the lowest. DFT tried 3 of its lowest paths, and a lower one may exist. Moves between sites, of the spectators too, are taken to be faster than the step.", "known_errors": ["Against 15 barriers of small molecules on Ru, Rh, Ir and NiAl, derived from measurements (three are those of functionals that match molecular beams, one of them RPBE), the mean absolute error was 0.41 eV (46% of the mean size) in rev-vdW-DF2, 0.50 (55%) in r²SCAN+rVV10, 0.35 (39%) in optB88-vdW and 0.16 (18%) in RPBE. On average rev-vdW-DF2 put the 7 from the gas 0.56 eV (77%) too low, the 5 splittings on the surface 0.29 eV (31%) too low and the 3 recombinations 0.28 eV (22%) too high. In rev-vdW-DF2, 29 differences between them of over 0.2 eV (0.87 on average) were 58% off, and 86% had the right sign. So rev-vdW-DF2 missed our pass mark (0.2 eV and 25%, with differences under 50% off and 85% right in sign). RPBE met it. Trends between faces are barely tested. No measured case had a halogen, a precursor or a large ligand, or was on Mo or a silicide.", "In all 26 whole reactions that were checked against tabulated enthalpies (of metal halides, carbonyls and RuO₄), all four methods put the way from the gaseous precursor to the film too far uphill, by a mean 1.6 to 1.9 eV a molecule (47% to 57% of the mean size). Their spread doesn't show this error, and how it's shared among the steps is unknown.", "That check is of clean faces. Among spectators only two values were checked, water's binding among O on Ru and CO's barrier to burning among O on Rh (with 0.44 of a layer, against the measured 0.5), and the mean absolute error was 0.18 eV (20% of the mean size) in rev-vdW-DF2, 0.33 (37%) in r²SCAN+rVV10, 0.18 (21%) in optB88-vdW and 0.27 (30%) in RPBE. These are too few for a pass.", "A lower arrangement may exist. A fragment that is no step's reactant has seldom had such a start.", "Of 161 random states and tops on covered faces, a search twice as long from another seed found one lower by over 0.1 eV for 29 (18%), by 1.12 eV at most, and only a higher one for 25. It found one for 1 of the 2 that had none.", "In 14 random cases with no spin in the narrower cells, VASP's r²SCAN+rVV10 gave the saddles' heights over their two ends within 0.008 eV of this program's on average (1.0% of their mean size), and 0.04 eV at worst."], "outcome": "The top is a saddle that was converged on DFT's forces, with a negative curvature along its mode. DFT relaxations from its two sides gave the structures before and after it. Those could stop at 0.05 eV/Å, so either may be a shelf and no true minimum.", "top_above_the_reactants_eV": {"covered": {"rev-vdW-DF2": 0.14, "r²SCAN+rVV10": 0.07, "optB88-vdW": 0.29, "RPBE": 0.03, "range": "0.26 eV, 196% of their mean size (0.22 eV without RPBE)"}}, "top_above_the_free_molecule_eV": {"covered": {"rev-vdW-DF2": -2.01, "r²SCAN+rVV10": -2.63, "optB88-vdW": -1.7, "RPBE": 0.62, "range": "3.25 eV, 187% of their mean size (0.93 eV without RPBE)", "signs": "differ, but only by RPBE's"}, "clean": {"rev-vdW-DF2": -2.8, "r²SCAN+rVV10": -3.3, "optB88-vdW": -2.61, "RPBE": -0.45}}, "rise_of_the_top_from_the_clean_face_eV": {"rev-vdW-DF2": 0.79, "r²SCAN+rVV10": 0.67, "optB88-vdW": 0.9, "RPBE": 1.06, "range": "0.39 eV, 46% of their mean size (0.23 eV without RPBE)", "signs": "agree"}, "entrance": "PET-MAD pressed the molecule through the layer onto the slab and lifted it off in several ways, and DFT relaxed only the highest point of the lowest one or two, with the height of its centre held and springs that keep its bonds from stretching far, which can raise it. A point whose layer then moved by over 0.8 Å is passed over, so the easiest way in may be lower. It lay 2.0 Å from the slab, and at -0.63 eV against the free molecule in rev-vdW-DF2. So no clear barrier over the gas was seen, but the potential may hide one further in. The layer moved by up to 0.6 Å in that relaxation, so a point further in may lie higher.", "rates": {"about": "By transition-state theory, at kT/h over the highest in free energy of the top and the two sides, with no tunnelling, diffusion or count of equivalent paths. Where two fragments meet, a constant is per site, and is to be multiplied by both coverages. The adsorbate's atoms vibrate harmonically on a rigid slab, with imaginary modes and those under 50 cm⁻¹ raised to that, which understates the entropy of what is loosely bound. They leave out the layer's own vibrations and the entropy of its arrangements. The products apart have no energy here, so no rise to them is counted.", "°C": [200, 300, 400], "forward": {"rev-vdW-DF2_zero_point_change_to_the_top_eV": -0.13, "rev-vdW-DF2_prefactor_over_the_top_at_300_°C_per_s": "4.1e+12", "log10_rate_constant_per_s": {"rev-vdW-DF2": [12.5, 12.6, 12.6], "r²SCAN+rVV10": [13.0, 13.1, 13.1], "optB88-vdW": [10.9, 11.2, 11.5], "RPBE": [13.0, 13.1, 13.1], "range": [2.1, 1.9, 1.6], "range_without_RPBE": [2.1, 1.9, 1.6]}}, "from_the_gas": {"about": "Of an ideal gas that is trapped at every collision, and then either leaves or takes this step, on 15 sites a nm². It assumes a free way to where the path begins, which may be a ready hole in the layer, so the real chance may be orders of magnitude lower.", "collisions_per_site_and_s_at_10_Pa": [5100.0, 4600.0, 4300.0], "log10_chance_per_collision_if_the_way_in_is_free": {"rev-vdW-DF2": [0.0, 0.0, 0.0], "r²SCAN+rVV10": [0.0, 0.0, 0.0], "optB88-vdW": [0.0, 0.0, 0.0], "RPBE": [-12.8, -11.7, -10.8], "range": [12.8, 11.7, 10.8], "range_without_RPBE": [0.0, 0.0, 0.0]}}}, "in_rev-vdW-DF2": {"apart": {"Ru(C2H5)Cp(CO)2*": "Ru to 3 Ru; C to 1 Ru (×3); O to 1 Ru", "H*": "H to 2 Ru"}, "along_the_path": {"before": {"eV_against_the_top_on_the_structures_mesh": -0.06, "parting_C2–H4_Å": 1.22, "bonded": "Ru to 2 Ru; C to 1 Ru (×2); H to 1 Ru; C to 3 Ru; O to 1 Ru (×2)"}, "top": {"eV_against_the_top_on_the_structures_mesh": 0.0, "parting_C2–H4_Å": 1.48, "bonded": "Ru to 2 Ru; C to 1 Ru (×2); H to 1 Ru; C to 3 Ru; O to 1 Ru (×2)"}, "after": {"eV_against_the_top_on_the_structures_mesh": -0.21, "parting_C2–H4_Å": 2.14, "bonded": "Ru to 2 Ru; C to 1 Ru (×2); H to 3 Ru; C to 3 Ru; O to 1 Ru (×2)"}}, "at_the_top": {"bonds_to_the_slab_Å": {"Ru1–Ru(s)": [2.7, 2.7], "C2–Ru(s)": [2.21], "H4–Ru(s)": [1.75], "C19–Ru(s)": [2.19, 2.21, 2.29], "O20–Ru(s)": [2.23], "C21–Ru(s)": [1.96], "O22–Ru(s)": [2.25]}, "own_bonds_Å": {"Ru1–C2": 2.11, "C2–C5": 1.52, "Ru1–C9": 2.26, "Ru1–C11": 2.25, "C9–C11": 1.44, "Ru1–C13": 2.26, "C11–C13": 1.42, "Ru1–C15": 2.27, "C13–C15": 1.43, "Ru1–C17": 2.28, "C9–C17": 1.43, "C15–C17": 1.43, "Ru1–C19": 1.98, "C19–O20": 1.25, "Ru1–C21": 2.04, "C21–O22": 1.22}, "bader_charge_e": -0.8, "bader_charges_e": {"Ru1": 0.75, "C2": -0.3, "C5": 0.02, "C9": -0.1, "C11": -0.1, "C13": -0.09, "C15": -0.1, "C17": -0.07, "C19": 0.4, "O20": -1.07, "C21": 0.61, "O22": -1.14}, "work_function_eV": {"the_layer_alone": 5.53, "with_it": 4.4}, "wavenumbers_cm-1": "663i 51 54 62 91 120 131 148 156 173 194 232 277 283 288 294 337 345 382 394 418 438 445 506 515 551 578 580 594 796 815 818 821 828 898 907 946 975 989 1002 1011 1036 1048 1048 1106 1239 1246 1336 1342 1345 1407 1413 1417 1421 1453 1509 1534 2826 2890 2952 2995 3139 3142 3152 3154 3163", "to_the_nearest_spectators_Å": ["C19–H(l) 2.79", "H6–H(l) 2.81", "C19–H(l) 2.83"], "structure_Å": "Ru1 0.00 0.00 2.37; C2 -0.31 -1.96 1.65; H3 -1.39 -2.06 1.42; H4 -0.04 -2.45 0.28; C5 0.16 -3.16 2.46; H6 0.02 -4.09 1.88; H7 -0.44 -3.27 3.37; H8 1.22 -3.08 2.74; C9 0.65 -0.61 4.45; H10 1.29 -1.46 4.65; C11 -0.79 -0.61 4.39; H12 -1.44 -1.47 4.51; C13 -1.22 0.72 4.13; H14 -2.26 1.04 4.00; C15 -0.06 1.56 4.03; H16 -0.06 2.62 3.81; C17 1.09 0.74 4.24; H18 2.12 1.07 4.19; C19 1.48 0.73 1.27; O20 2.56 1.34 1.42; C21 -1.58 0.41 1.14; O22 -2.74 0.03 1.17; Ru(s) -0.26 1.34 0.04; Ru(s) 1.03 -1.07 0.12; Ru(s) 2.35 1.18 -0.80; Ru(s) -3.48 -0.40 -0.92; H(l) 0.04 3.07 0.76; H(l) 1.89 -5.28 0.16; H(l) 2.62 -1.82 0.83"}}, "notes": ["Ru(C2H5)Cp(CO)2* is bound differently on the clean face (Ru to 4 Ru; C to 1 Ru (×4); O to 1 Ru (×2); C to 3 Ru), so the two faces' values are of unlike states.", "In RPBE the reactant lies above the free molecule at this structure, so barriers and rates from that state mean little there."], "run_times": ["a search for a fragment's layers with the learned potential PET-MAD (140 atoms): 1,670 s on 16 vCPUs (AMD EPYC).", "anneals by molecular dynamics, and relaxations with a learned potential, and not DFT (120 atoms): 63 s on one shared H100.", "relaxations with a learned potential, and not DFT (120 atoms): 1 s on one shared H100.", "rev-vdW-DF2 relaxation of a slab in our DFT code, 4 runs (120 atoms): 158 to 213 s each on 16 vCPUs (AMD EPYC).", "rev-vdW-DF2 single point on a slab in our DFT code, with a search for lower electronic states, 4 runs (120 to 142 atoms): 68 to 840 s each on 16 vCPUs (AMD EPYC).", "a search for a fragment's poses with the learned potential PET-MAD (122 atoms): 2,779 s on 16 vCPUs (AMD EPYC).", "a search for a step's saddles with the learned potential PET-MAD, 2 runs (122 to 142 atoms): 2,431 to 3,115 s each on 16 vCPUs (AMD EPYC, Intel Xeon).", "a search for a fragment's poses among spectators with the learned potential PET-MAD (142 atoms): 1,395 s on 16 vCPUs (Intel Xeon).", "rev-vdW-DF2 search for a saddle and its ends in our DFT code, with the learned potential PET-MAD choosing the steps (142 atoms): 1,531 s on 16 vCPUs (AMD EPYC).", "r²SCAN+rVV10 single point on a slab in our DFT code, with a search for lower electronic states, 2 runs (120 to 142 atoms): 323 to 395 s each on 16 vCPUs (AMD EPYC).", "optB88-vdW single point on a slab in our DFT code, with a search for lower electronic states, 2 runs (120 to 142 atoms): 85 to 299 s each on 16 vCPUs (AMD EPYC, Intel Xeon).", "RPBE single point on a slab in our DFT code, with a search for lower electronic states, 2 runs (120 to 142 atoms): 63 to 83 s each on 16 vCPUs (AMD EPYC, Intel Xeon).", "rev-vdW-DF2 force constants of an adsorbate by finite differences in our DFT code, 4 runs (142 atoms): 1,533 to 3,667 s each on 16 vCPUs (Intel Xeon)."]}